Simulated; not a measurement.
{"material": "amorphous Ni₆₁Zr₂₁Hf₁₈", "family": "amorphous metals", "design": {"base": "Ni", "second": "Hf", "second_percent": 18, "third": "Zr", "third_percent": 21, "fourth": null, "fourth_percent": 0}, "nominal_atomic_percent": {"Hf": 18.0, "Ni": 61.0, "Zr": 21.0}, "method": "The learned potential PET-MAD-S 1.6 cooled 6 melts of about 100 atoms (starting temperature 2000 to 2100 K) at 15 to 17 K/ps, with its pressure corrected to DFT's, to 45% of their starting temperature, and then to 300 K in a few ps. r²SCAN then relaxed each glass's atoms and volume at 0 K. So fast a quench leaves more disorder than a real glass has, and the composition may really crystallise or unmix. VASP then calculated the cells in r²SCAN at one k-point, without spin. A cell counts as relaxed if no force is over 0.15 eV/Å. For the moduli, our DFT code relaxed the atoms of each cell further, to a tolerance of 0.01 eV/Å, in r²SCAN at one k-point, at VASP's volume and with spin treated as in VASP. In the cells that gave moduli, no atom moved by more than 0.08 Å. Our DFT code then relaxed the atoms again under each of six strains, at ±1%. A cell gives no moduli if an atom then moves by over 0.15 Å. The cells that stay elastic may be stiffer than the others. A standard error from two or three cells can be far too small. One k-point is coarse for a metal, so a finer mesh could move the moduli either way. The moduli are Voigt's averages, an upper bound. Neighbours are counted within the mean of their solid-angle shells, and their means are over the atoms. The mean bond length averages each kind of bond's median. In the list of neighbours alone, the pairs of Hf and Zr with any metal are instead counted up to the first minimum in each pair's radial distribution function, pooled over our metallic glasses: 4.02 Å for Hf–Hf, 3.62 Å for Hf–Ni, 4.12 Å for Hf–Zr, 3.74 Å for Ni–Zr and 4.18 Å for Zr–Zr. Those minima are broad, and cutoffs that were 0.1 Å shorter would lower the count around Hf by 3% and Zr by 2%. The longest of those pairs needn't touch. The solid-angle shells leave out a large atom's furthest neighbours, so the mean coordination number is under this list's average of 13.2, and the mean bond length is shorter than it would be over this list's pairs. Counts up to those minima weren't in the check against measurements. The formation energy is from the elements' crystals and molecules, whose runs had their own cutoff and k-meshes, with no correction.", "check_against_measurements": {"summary": "Against measurements on amorphous metals, this method's mean error, and its root-mean-square error in a change, were: density 3% high and 9% (31 cases); Young's modulus 9% low and 17% (58 cases, and 2 with no value). Over amorphous materials of all sorts, they were 1% high and 2% for 50 bond lengths, and 1% high and 13% for 53 coordination numbers. No formation energy or thermal conductivity was compared. Magnetisations were compared almost only for alloys rich in Fe, Co and Ni. The spins start parallel, so a dilute alloy can keep a moment here and really be no ferromagnet, as Co₄₅Y₅₅ did, with 0.12 T. Moduli for which DFT relaxed the atoms under strain, as here, weren't compared with measurements. In those that were, a learned potential proposed how the atoms shift, which relaxes them less fully, and so gives stiffer values. So this record's method is probably further below measured moduli, on average, than that comparison shows.", "properties": {"density": {"bar": "missed, with an error in a change of 9%, against a bar of 5.5% and 80% for predicting no change", "least_change_taken_as_resolved": "10%"}, "Young's modulus": {"bar": "unchecked", "least_change_taken_as_resolved": "22%"}}}, "density_g_per_cm3": {"mean": 9.749, "standard_error": 0.007, "cells": 6}, "youngs_modulus_gpa": {"mean": 89.814, "standard_error": 4.037, "cells": 3}, "mean_coordination": {"mean": 11.977, "standard_error": 0.04, "cells": 6}, "mean_bond_length_angstrom": {"mean": 2.752, "standard_error": 0.002, "cells": 6}, "formation_energy_ev_per_atom": {"mean": -0.358, "standard_error": 0.003, "cells": 6}, "reuss_lower_bound_on_youngs_modulus_gpa": 81.895, "neighbours": {"Hf": {"Hf": {"number": 2.796, "median_distance_angstrom": 3.282}, "Ni": {"number": 9.213, "median_distance_angstrom": 2.695}, "Zr": {"number": 3.833, "median_distance_angstrom": 3.341}}, "Ni": {"Hf": {"number": 2.719, "median_distance_angstrom": 2.695}, "Ni": {"number": 5.251, "median_distance_angstrom": 2.57}, "Zr": {"number": 3.331, "median_distance_angstrom": 2.743}}, "Zr": {"Hf": {"number": 3.286, "median_distance_angstrom": 3.341}, "Ni": {"number": 9.675, "median_distance_angstrom": 2.743}, "Zr": {"number": 3.698, "median_distance_angstrom": 3.4}}}, "notes_on_the_results": {"remarks": ["Cell 2 gave no elastic constants. An atom moved by over 0.15 Å under a strain of 1%, which doesn't count as elastic.", "Cell 3 gave no elastic constants. An atom moved by over 0.15 Å under a strain of 1%, which doesn't count as elastic.", "Cell 6 gave no elastic constants. An atom moved by over 0.15 Å under a strain of 1%, which doesn't count as elastic."]}, "run_times": ["tight r²SCAN relaxation in our DFT code, 6 runs (100 atoms): 35 to 102 s each on 16 vCPUs (AMD EPYC, Intel Xeon).", "r²SCAN relaxations in our DFT code at a strain of each sign, 23 runs (100 atoms): 69 to 227 s each on 16 vCPUs (AMD EPYC, Intel Xeon)."]}